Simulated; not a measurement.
{"formula": "Cs2BaU2O7", "space_group": "I4/mmm", "property": "band gap", "method": {"name": "HSE06, without phonons or spin–orbit coupling", "program": "dft", "known_error": "We have no test on such magnets, and in our tests on four magnetic dioxides of actinides HSE06 missed the measured gap by 0.3 eV on average."}, "notes": ["Whether the gap is direct is judged in the zone of the magnetic cell, which is twice as large as the crystal's primitive cell and folds its bands.", "Spin–orbit coupling, which is left out, splits a partly filled f shell, and may change this gap markedly.", "The remaining notes are on the crystal's structure and ground state.", "The ground state's moments on uranium are the spins alone, without the orbital moments that spin–orbit coupling brings. The real moments on uranium, and their order, may be quite different, or they may vanish.", "r²SCAN+U can choose the wrong magnetic order, or give one to a crystal that really has none."], "structure": {"cell": {"a": 4.405, "c": 23.786}, "sites": [["Cs", "4e", 0, 0, 0.1928], ["Ba", "2a", 0, 0, 0], ["U", "4e", 0, 0, 0.4082], ["O", "2b", 0, 0, 0.5], ["O", "4e", 0, 0, 0.3249], ["O", "8g", 0, 0.5, 0.0829]], "relaxed_in": "r²SCAN+U (U = 1 eV on uranium)", "starting_structure": "a calculated one from the Alexandria database"}, "values": {"band_gap_eV": 3.74, "gap_type": "indirect, but nearly direct", "least_direct_gap_eV": 3.75, "band_gap_with_spin_orbit_eV": null, "sizes_of_the_largest_moments_within_atomic_spheres_μB": {"U": 0.83}}, "ground_state": {"method": "r²SCAN+U", "program": "dft", "energy_above_hull_meV_per_atom": 0, "band_gap_eV": 2.43, "band_gap_with_spin_orbit_eV": 2.01, "magnetic_order": "antiferromagnetic"}, "notes_on_the_results": {"notes": ["HSE06 with spin–orbit coupling isn't set up here for magnets. The change that the coupling makes in r²SCAN+U would leave a gap of 3.32 eV, but what it does to this partly filled shell there needn't hold in HSE06."]}, "run_times": {"this_property": ["HSE06 single point with band energies, 2 runs (24 atoms, 20 k-points, bands at 4 k-points, spin-polarised): 7.7 to 12 min each on 16 vCPUs (Intel Xeon).", "PBEsol+U single point, 2 runs (24 atoms, 9 k-points, spin-polarised): 18 to 20 s each on 4 vCPUs (Intel Xeon).", "PBEsol+U search for the lowest filling of the orbitals (24 atoms, 9 k-points, spin-polarised, light settings): 38 s on 4 vCPUs (Intel Xeon).", "Together these used 5.4 vCPU-hours."]}}